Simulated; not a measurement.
{"formula": "MnB4", "space_group": "Pnnm", "property": "phonon spectrum", "method": {"name": "harmonic phonons by finite displacements in r²SCAN", "program": "The DFT code for the forces and phonopy 4.13 for the interpolation, with our own scripts for the force constants and sums", "known_error": "In our tests on crystals that r²SCAN makes magnetic metals, the highest optical frequency at Γ, without any longitudinal shift, was typically 4% from the measured one and at worst 19% (12 crystals), but it gave a stable ferromagnet (hcp Co) a large imaginary mode in two programs."}, "notes": ["The force constants are from frozen waves at 10 distinct wavevectors, on a superlattice that is at least 10 Å across.", "The electrons are smeared by 0.15 eV, which weakens any anomaly that comes from the Fermi surface.", "The sums over the modes are given whether or not the crystal survives to each temperature, and leave out anharmonicity, thermal expansion, the electrons' part and the spins' part.", "The k-points can move a metal's low modes far: in our tests a denser mesh raised one by half in one metal, and made a large imaginary one real in another.", "The spectrum is that of this magnetic state, and weak moments that the real metal lacks could hide an instability.", "An instability that the Fermi surface causes between the calculated wavevectors could be missed, as could a weak one to a uniform strain.", "The Debye temperature is that of a Debye spectrum with the same mean frequency, and can lie far from the usual one, which rests on the sound waves.", "The dispersion's lines are in the reciprocal axes of the conventional cell, and run from Γ up to the wave that doubles the primitive cell. A point with * is interpolated, which is least sure for the lowest branches, and can make a real mode imaginary.", "Wavevectors q are in the reciprocal axes of the conventional cell.", "The remaining notes are on the crystal's structure and ground state.", "r²SCAN can give a metal moments that are too large, or that the real one lacks, and can choose the wrong order."], "values": {"has_imaginary_modes": false, "highest_frequency_cm-1": 973, "optical_frequencies_at_gamma_cm-1": [278, 305, 328, 381, 430, 431, 436, 446, 457, 464, 540, 567, 573, 580, 671, 681, 690, 694, 698, 737, 740, 741, 744, 891, 909, 941, 971], "frequencies_at_zone_boundary_cm-1": {"q = (0, 1/2, 0)": [210, 210, 214, 214, 349, 349, 385, 385, 433, 433, 456, 456, 531, 531, 564, 564, 648, 648, 666, 666, 676, 676, 714, 714, 727, 727, 893, 893, 971, 971], "q = (1/2, 0, 0)": [233, 233, 236, 236, 308, 308, 420, 420, 421, 421, 457, 457, 521, 521, 565, 565, 614, 614, 669, 669, 707, 707, 713, 713, 760, 760, 909, 909, 947, 947], "q = (1/2, 0, 1/2)": [247, 247, 326, 326, 335, 335, 424, 424, 433, 433, 536, 536, 636, 636, 640, 640, 646, 646, 667, 667, 699, 699, 720, 720, 739, 739, 906, 906, 957, 957], "q = (1/2, 1/2, 0)": [255, 255, 279, 279, 388, 388, 415, 415, 437, 437, 443, 443, 480, 480, 565, 565, 638, 638, 667, 667, 696, 696, 709, 709, 712, 712, 921, 921, 953, 953], "q = (1/2, 1/2, 1/2)": [280, 280, 291, 291, 388, 388, 399, 399, 439, 439, 500, 500, 616, 616, 638, 638, 647, 647, 669, 669, 696, 696, 728, 728, 767, 767, 904, 904, 945, 945], "q = (0, 1/2, 1/2)": [281, 281, 332, 332, 397, 397, 414, 414, 414, 414, 478, 478, 607, 607, 652, 652, 656, 656, 663, 663, 690, 690, 732, 732, 734, 734, 902, 902, 946, 946], "q = (0, 0, 1/2)": [305, 305, 320, 320, 344, 344, 424, 424, 428, 428, 520, 520, 606, 606, 641, 641, 644, 644, 682, 682, 684, 684, 719, 719, 722, 722, 902, 902, 957, 957]}, "dispersion_cm-1": {"(ζ, 0, 0)": {"ζ = 0": [0, 0, 0, 278, 305, 328, 381, 430, 431, 436, 446, 457, 464, 540, 567, 573, 580, 671, 681, 690, 694, 698, 737, 740, 741, 744, 891, 909, 941, 971], "ζ = 1/4*": [125, 130, 189, 285, 295, 335, 392, 416, 433, 451, 453, 460, 462, 548, 560, 564, 597, 652, 667, 677, 691, 701, 732, 732, 750, 757, 897, 911, 941, 963], "ζ = 1/2": [233, 233, 236, 236, 308, 308, 420, 420, 421, 421, 457, 457, 521, 521, 565, 565, 614, 614, 669, 669, 707, 707, 713, 713, 760, 760, 909, 909, 947, 947]}, "(0, ζ, 0)": {"ζ = 0": [0, 0, 0, 278, 305, 328, 381, 430, 431, 436, 446, 457, 464, 540, 567, 573, 580, 671, 681, 690, 694, 698, 737, 740, 741, 744, 891, 909, 941, 971], "ζ = 1/4*": [109, 115, 217, 277, 282, 332, 382, 420, 430, 441, 445, 459, 486, 543, 564, 573, 602, 671, 671, 683, 692, 698, 709, 719, 732, 745, 889, 902, 956, 973], "ζ = 1/2": [210, 210, 214, 214, 349, 349, 385, 385, 433, 433, 456, 456, 531, 531, 564, 564, 648, 648, 666, 666, 676, 676, 714, 714, 727, 727, 893, 893, 971, 971]}, "(0, 0, ζ)": {"ζ = 0": [0, 0, 0, 278, 305, 328, 381, 430, 431, 436, 446, 457, 464, 540, 567, 573, 580, 671, 681, 690, 694, 698, 737, 740, 741, 744, 891, 909, 941, 971], "ζ = 1/4*": [198, 203, 242, 293, 324, 341, 379, 431, 451, 497, 498, 516, 525, 553, 554, 591, 597, 672, 686, 693, 708, 710, 710, 726, 732, 738, 892, 910, 951, 960], "ζ = 1/2": [305, 305, 320, 320, 344, 344, 424, 424, 428, 428, 520, 520, 606, 606, 641, 641, 644, 644, 682, 682, 684, 684, 719, 719, 722, 722, 902, 902, 957, 957]}}, "density_of_states": {"bin_width_cm-1": 50, "percent_of_modes": [0, 0, 0, 1, 2, 7, 6, 4, 11, 5, 5, 6, 8, 14, 14, 1, 0, 1, 7, 5]}, "mean_frequency_cm-1": 579, "mean_frequency_by_element_cm-1": {"Mn": 335, "B": 640}, "debye_temperature_of_the_mean_frequency_K": 1111, "widest_gap_cm-1": 122, "branch_groups": [{"branches": 26, "range_cm-1": [0, 767], "kinetic_energy_percent": {"B": 77, "Mn": 23}}, {"branches": 2, "range_cm-1": [889, 921], "kinetic_energy_percent": {"B": 100}}, {"branches": 2, "range_cm-1": [941, 973], "kinetic_energy_percent": {"B": 99}}], "zero_point_energy_meV_per_atom": 107.7, "vibrational_free_energy_meV_per_atom": {"50 K": 108, "100 K": 108, "200 K": 105, "298 K": 99, "600 K": 53, "1000 K": -58}, "vibrational_entropy_J_per_K_mol_atoms": {"50 K": 0.1, "100 K": 0.6, "200 K": 3.9, "298 K": 8.3, "600 K": 20.7, "1000 K": 32.2}, "isochoric_heat_capacity_J_per_K_mol_atoms": {"50 K": 0.2, "100 K": 2.0, "200 K": 8.3, "298 K": 13.8, "600 K": 21.0, "1000 K": 23.4}, "isochoric_specific_heat_at_298_K_J_per_g_K": 0.702, "mean_on_site_force_constant_N_per_m": {"Mn": 403, "B": 281}, "rms_displacement_along_one_axis_at_298_K_Å": {"Mn": 0.043, "B": 0.059}, "rms_displacement_along_one_axis_at_0_K_Å": {"Mn": 0.032, "B": 0.052}, "rms_displacement_by_axis_at_298_K_Å": {"Mn": {"a": 0.043, "b": 0.038, "c": 0.047}, "B": {"a": 0.062, "b": 0.054, "c": 0.059}}}, "measured": ["Measured on MnB4 (monoclinic, P21/c): Debye temperature 1095 K (calorimetric, thermal-relaxation calorimetry)."], "structure": {"cell": {"a": 4.594, "b": 5.336, "c": 2.938}, "sites": [["Mn", "2a", 0, 0, 0], ["B", "4g", 0.1666, 0.3691, 0], ["B", "4g", 0.2345, 0.6835, 0]], "relaxed_in": "r²SCAN", "starting_structure": "a calculated one from the Materials Project"}, "ground_state": {"method": "r²SCAN", "program": "dft", "energy_above_hull_meV_per_atom": 0, "magnetic_order": "antiferromagnetic"}, "notes_on_the_results": {"notes": ["The zone's boundary is listed only where a wave doubles the cell. The softest mode there has 59% of its kinetic energy on Mn and 41% on B, and moves the atoms mostly along a.", "The forces are those of its calculated antiferromagnetic order at 0 K."]}, "run_times": {"this_property": ["r²SCAN single point, 63 runs (spin-polarised): from 22 s (10 atoms, 1,440 k-points) to 3.0 min (40 atoms, 360 k-points) on 16 vCPUs, summing to 85 min.", "phonopy, phonon spectrum and thermal properties from given force constants (10 atoms): 2 s on 4 vCPUs (AMD EPYC).", "phonopy, phonon density of states from given force constants (10 atoms): 2 s on 4 vCPUs (AMD EPYC).", "phonopy, phonon dispersion from given force constants (10 atoms): 1 s on 4 vCPUs (AMD EPYC).", "Together these used 23 vCPU-hours."]}}